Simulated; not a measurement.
{"formula": "NbRhTe5", "space_group": "Cmcm", "property": "orbital make-up of the electronic states", "method": {"name": "r²SCAN+rVV10, with Löwdin's projections of the states", "program": "our DFT code", "known_error": "In our tests on 61 crystals, our DFT code and VASP agreed within 0.05 eV on a centre and 1 point on a share nine times in ten, but another choice of orbitals often changes a share by 10 to 60% of itself, and typically moves a centre by 0.1 eV, or by 0.3 for an early metal's d and 0.7 for a metal's p."}, "notes": ["Our DFT code projects the states on free atoms' orbitals, made orthogonal by Löwdin's method, and our own script averages over energy, so counts and shares are approximate.", "A shell's centre is the mean energy of the middle 80% of its filled states, over all its element's atoms, and its marks are the means around their 10% and 90% points. Its count includes its share of the bonds, so a formally empty shell has one too.", "Energies are from the Fermi level, and states are counted down to −12 eV, or −17 for Nb 4d, Te 5s and Te 5p. A shell may have gaps between its marks, so its centre is a mean and needn't be a level. Weight in a distant band can pull a mark far out, and the centre too.", "Densities of states are of both spins, and are converged to about 5%, except beside narrow peaks and in dips. Those at the Fermi level are averaged over about 0.1 eV, so beside a steep edge they take in its tail.", "The rest of the states lies in shells that aren't named, such as most elements' outer s, or in no orbital, as between the atoms. Most metals' empty p shells aren't projected on, so their neighbours' counts and shares take in part of that weight.", "These states are calculated without spin–orbit coupling, which would split Te 5p."], "values": {"filled_shells": {"Rh 4d": {"electrons_per_atom": 8.4, "centre_eV": -2.51, "lower_mark_eV": -4.7, "upper_mark_eV": -0.9}, "Nb 4d": {"electrons_per_atom": 4.3, "centre_eV": -2.5, "lower_mark_eV": null, "upper_mark_eV": -0.7}, "Te 5s": {"electrons_per_atom": 1.8, "centre_eV": -11.27, "lower_mark_eV": -12.5, "upper_mark_eV": -7.2}, "Te 5p": {"electrons_per_atom": 4.1, "centre_eV": -2.95, "lower_mark_eV": -5.2, "upper_mark_eV": -0.7}}, "states_at_the_fermi_level_per_eV_per_atom": 0.39, "mean_states_per_eV_per_atom_in_ranges_from_the_fermi_level": {"−1.5 to 0 eV": 0.89, "−0.3 to 0 eV": 0.48, "0 to 0.3 eV": 0.33, "0 to 1.5 eV": 0.33}, "shares_at_the_fermi_level_percent": {"Te 5p": 67, "Nb 4d": 14, "Rh 4d": 13, "Te 5s": 2, "the rest": 3}, "states_at_the_fermi_level_per_eV_per_atom_of_its_element": {"Rh 4d": 0.35, "Nb 4d": 0.4, "Te 5s": 0.01, "Te 5p": 0.37}}, "structure": {"cell": {"a": 3.664, "b": 13.256, "c": 15.643}, "sites": [["Rh", "4a", 0, 0, 0], ["Nb", "4c", 0, 0.4853, 0.25], ["Te", "4c", 0, 0.8249, 0.25], ["Te", "8f", 0, 0.0978, 0.1457], ["Te", "8f", 0, 0.3885, 0.0784]], "relaxed_in": "r²SCAN+rVV10", "starting_structure": "a calculated one, made by putting other elements into a structure from the Materials Project or the Crystallography Open Database and relaxing it with the learned potential PET-OMat"}, "ground_state": {"method": "r²SCAN+rVV10", "program": "our DFT code", "energy_above_hull_meV_per_atom": 41, "magnetic_order": "none"}, "notes_on_the_results": {"notes": ["Part of Nb 4d lies far down, among the s bands, which pull its lower mark down to −7.5 eV, so that isn't given as a value.", "Within 1.5 eV of the Fermi level the density of states, per eV and atom and averaged over about 0.1 eV, is highest (1.34) at −1.10 eV. Within 1.5 eV of the Fermi level it is lowest (0.22) at +0.55 eV."]}, "run_times": {"this_property": ["Our DFT code, r²SCAN+rVV10 single point with density of states (14 atoms, 300 k-points, 1,805-point k-mesh for the density of states): 97 s on 16 vCPUs (AMD EPYC)."]}}